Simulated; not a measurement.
{"formula": "Ta6W5Al", "space_group": "Immm", "property": "optical response and colour of a metal", "method": {"name": "r²SCAN", "program": "dft", "known_error": "In our tests on 21 metals, its reflectance near 633 nm missed the measured one by 4 percentage points in the median, but by 19 to 28 in copper, TiN and AuAl₂, and in an earlier test by 38 in VN."}, "notes": ["The spectrum is that of independent particles, without local fields or spin–orbit coupling. The free electrons' damping isn't calculated, but taken as 0.1 eV. The transitions between bands are smeared by 0.1 eV, and their lifetimes, which would smooth peaks and dips, are left out.", "A reflectance is a flat surface's at normal incidence, and the colour is that of its mirror reflection in daylight. They and ε are means over polarisations. The film is free-standing and has that mean ε, and the sunlight is AM1.5G. The sphere is far smaller than the wavelength, and a value for a range is a mean over photon energy.", "The lowest plasmon is taken as the first energy at which ε₁ rises through zero with an ε₂ under 2, or under 5 if that zero is sharp. The strongest peak of energy loss can lie far higher. Over 8 eV ε₁ often grazes zero, so the plasmon can be many eV wide, and another zero could have counted. Its energy hasn't been tested against measurement."], "structure": {"cell": {"a": 4.548, "b": 6.459, "c": 13.731}, "sites": [["Ta", "4g", 0, 0.2431, 0], ["Ta", "8l", 0, 0.2528, 0.3321], ["W", "2b", 0, 0.5, 0.5], ["W", "4i", 0, 0, 0.1682], ["W", "4j", 0.5, 0, 0.3394], ["Al", "2c", 0.5, 0.5, 0]], "relaxed_in": "r²SCAN", "starting_structure": "a calculated one from the Alexandria database"}, "values": {"unscreened_plasma_energy_of_free_electrons_eV": 4.56, "least_unscreened_plasma_energy_over_polarisations_eV": 4.22, "polarisation_of_plasmon_and_onset": "along b", "lowest_plasmon_eV": 23.1, "interband_onset_eV": null, "reflectance_percent": {"450 nm": 50, "550 nm": 56, "633 nm": 59, "650 nm": 59}, "permittivity_at_633_nm": {"ε1": -0.6, "ε2": 27}, "interband_ε2": {"0.5 eV": 73, "0.75 eV": 50, "1 eV": 38, "1.25 eV": 37, "1.5 eV": 34, "2 eV": 26, "3 eV": 18, "5 eV": 18}, "plasmonic_quality_−ε1/ε2_at_633_nm": 0.02, "colour_CIELAB": {"L*": 80, "a*": 1, "b*": 5, "C*": 5}, "sunlight_absorbed_by_an_opaque_piece_percent": 39, "daylight_through_a_10_nm_film_percent": 19, "width_of_hyperbolic_range_eV": 0.0, "absorption_of_a_small_sphere_in_water_um2_per_um3": {"400 to 700 nm": 12, "700 to 1350 nm": 4.1}, "mean_interband_ε2_from_800_to_2500_nm": 44}, "ground_state": {"method": "r²SCAN", "program": "dft", "energy_above_hull_meV_per_atom": 36, "magnetic_order": "none"}, "notes_on_the_results": {"notes": ["The free electrons' plasma energy is 4.56 eV (4.2 along a, 4.9 along b and 4.6 along c). The plasmon is given for light polarised along b, where the crystal conducts best. That polarisation's ε₁ first rises through zero at 1.13 eV, but with an ε₂ of 33 that is too damped to count as a plasmon. The lowest zero that is sharp, or has little loss, is the plasmon at 23.10 eV.", "For light polarised along b, the ε₂ of the transitions between bands is already over 1 at 0.3 eV, the lowest energy that is looked at, so no onset is given. A clear window, in which it stays under 1 just above the plasmon, is looked for only where the plasmon lies under 5 eV.", "At 633 nm, by axis, ε is 1.1 + 27i along a, −1.7 + 26i along b and −1.2 + 27i along c.", "The absorption of a small sphere of it in water has no strong, clear peak between 0.5 and 5 eV, but rises to 29 μm² per μm³ by 5 eV. The sphere's plasmon needs ε₁ near −3.5 and a small ε₂.", "From 1.53 eV to 2.43 eV, ε₁ is negative for one polarisation and positive for another, and that is the widest of several such stretches. But to count as hyperbolic it has to be larger in size than ε₂ in both, and no such range is 0.05 eV wide. Within that stretch it comes nearest at 2.28 eV, where ε is 1.7 + 23i along a, −1.3 + 20i along b and −1.5 + 21i along c."]}, "run_times": {"this_property": ["r²SCAN single point with independent-particle optics (12 atoms, 320 k-points, 160-point k-mesh for the optics, 193 bands, k·p interpolation between the k-points): 3.1 min on 4 vCPUs (AMD EPYC)."]}}